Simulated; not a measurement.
{"material": "amorphous Sc₀.₇Tm₀.₃O₁.₅ on 4H-SiC", "family": "amorphous insulators on GaN and silicon carbide", "design": {"channel": "4H-SiC", "host": "Sc", "guest": "Tm", "share": 0.3, "nitrogen": 0}, "what": "one cell of amorphous Sc₀.₇Tm₀.₃O₁.₅", "formula": "Sc28Tm12O60", "method": "Quenched from the melt with the learned potential PET-MAD, which also gave the vibrations, and relaxed with its cell in r²SCAN (our DFT code). The gap with vibrations is from one snapshot, so its difference from the gap at rest is noisy. A gap is at Γ. It passes over one filled level for every 20 anions, and up to as many empty ones that are spread over fewer than ten atoms. Our DFT code is version 0.2.0, and VASP is version 6.6.1, in our patched build r10. PET-MAD gives forces in two ways, as the gradient of its energy and by a quicker direct prediction, which needn't agree with it. This cell was quenched with the gradient, and the glasses in the method's own check against measurements with the direct forces. The optical permittivity is from r²SCAN in VASP.", "check_against_measurements": {"summary": "Barriers for holes were compared with 18 photoemission values from three groups, mostly of simple oxides on GaN. A change of insulator within one group's values was 0.63 eV off, against 1.03 eV for predicting no change, but among the metal oxides alone it was hardly better than predicting no change. Barriers for electrons failed the same check (1.6 eV off, no better than no change), and oxynitrides, the interface's own dipole and the other properties are unchecked.", "properties": {"barrier for holes": {"bar": "missed, with an error in a change of 0.63 eV, where 0.5 was allowed and predicting no change gives 1.03", "least_change_taken_as_resolved": "0.65 eV"}}, "failed": {"barrier for electrons": "an error in a change of 1.63 eV, against a bar of 0.50 and 1.60 for predicting no change"}}, "known_limit": "Against 12 measured cases on GaN and SiC, ten of this method's conduction edges were within about 0.8 eV, as often high as low. MgO's was about 3 eV too low, and that of an oxide of Al and Ti 1.5 eV too high. So a change in the barrier for electrons between insulators was no better than predicting none. Where our DFT code holds a lanthanide's 4f shell in the core, it uses pslibrary's PAW files with an added f projector. That projector was set by agreement with VASP, so a repeat in VASP isn't wholly independent.", "caveats": ["The learned potential treated Tm as Lu. DFT has Tm with its 4f shell in the core, so the edges leave out any 4f levels.", "By our own rule, a cell is partly crystallised if its cations' strongest Bragg peak is over half a perfect crystal's. Glassy ones have 0.15 to 0.4 of it, and some lie between.", "The hybrid's gaps of these glasses can miss those of real films by about 2 eV either way. Silica's is 9.9 eV against a measured 8.9 (Afanas'ev and Stesmans, 2000), and MgO's barriers on GaN are 2.3 eV for holes and 0.1 for electrons, against a measured 1.2 and 2.8 (Supardan and colleagues, 2019)."], "quench_ps": 13.8, "partly_crystallised": false, "density_g_cm3": 5.45, "optical_permittivity_zz": 3.992, "gap_ev": {"r2scan": 4.381, "hse06": 5.47, "dielectric_dependent_pbe0": 6.223, "dielectric_dependent_pbe0_with_vibrations": 6.033}, "cations": {"Sc": {"anions_around": 5.679, "median_bond_angstrom": 2.098}, "Tm": {"anions_around": 6.333, "median_bond_angstrom": 2.251}}, "largest_force_left_ev_angstrom": 0.028, "structure_from_learned_potential": {"lattice_angstrom": [[10.908, 0.0, 0.0], [0.0, 10.908, 0.0], [0.0, 0.0, 10.908]], "sites_fractional": [["O", 0.1639, 0.8653, 0.6245], ["Sc", 0.075, 0.1663, 0.1418], ["Sc", 0.7813, 0.9841, 0.5709], ["Sc", 0.5836, 0.3879, 0.1819], ["O", 0.3749, 0.5982, 0.5798], ["O", 0.1176, 0.3934, 0.6174], ["O", 0.4067, 0.7405, 0.8679], ["Sc", 0.0292, 0.5366, 0.5208], ["Sc", 0.2217, 0.1642, 0.8957], ["Tm", 0.9418, 0.3962, 0.2636], ["O", 0.6668, 0.6769, 0.7861], ["O", 0.4641, 0.6958, 0.0868], ["Sc", 0.4794, 0.1027, 0.1443], ["Sc", 0.1863, 0.0471, 0.6226], ["O", 0.6559, 0.2591, 0.0718], ["O", 0.1554, 0.8222, 0.3658], ["O", 0.1171, 0.843, 0.8661], ["O", 0.9494, 0.3662, 0.4594], ["Sc", 0.61, 0.3718, 0.7132], ["O", 0.3173, 0.1531, 0.5571], ["Sc", 0.7653, 0.8302, 0.8623], ["Sc", 0.7622, 0.1665, 0.1992], ["O", 0.656, 0.8369, 0.5386], ["O", 0.1636, 0.586, 0.4071], ["O", 0.6491, 0.0212, 0.1606], ["Tm", 0.2638, 0.49, 0.721], ["O", 0.2055, 0.5616, 0.8927], ["Tm", 0.5372, 0.7043, 0.6438], ["O", 0.9622, 0.7889, 0.1644], ["Sc", 0.4972, 0.9177, 0.4596], ["O", 0.5975, 0.9332, 0.8372], ["O", 0.185, 0.5371, 0.1435], ["Sc", 0.7916, 0.9035, 0.1534], ["O", 0.1614, 0.2948, 0.0363], ["O", 0.3071, 0.0213, 0.788], ["O", 0.4383, 0.4442, 0.0473], ["O", 0.4611, 0.5037, 0.285], ["Sc", 0.5127, 0.8522, 0.9867], ["O", 0.6134, 0.6077, 0.4758], ["O", 0.9251, 0.5901, 0.319], ["O", 0.7436, 0.3239, 0.3003], ["Tm", 0.8283, 0.5559, 0.7654], ["Sc", 0.4643, 0.4828, 0.4642], ["O", 0.4647, 0.256, 0.2494], ["Tm", 0.9526, 0.2835, 0.6885], ["O", 0.6963, 0.448, 0.8751], ["Sc", 0.2787, 0.8419, 0.7784], ["O", 0.0851, 0.0901, 0.473], ["O", 0.0818, 0.1388, 0.7432], ["Sc", 0.9502, 0.0454, 0.8505], ["O", 0.8939, 0.6476, 0.5952], ["O", 0.5491, 0.2255, 0.7899], ["Tm", 0.5472, 0.6754, 0.2596], ["O", 0.8751, 0.9381, 0.9846], ["O", 0.1414, 0.0054, 0.2087], ["O", 0.3296, 0.3538, 0.4195], ["O", 0.9098, 0.247, 0.1253], ["O", 0.4147, 0.0336, 0.3318], ["O", 0.1209, 0.2994, 0.2749], ["Sc", 0.0222, 0.9615, 0.3605], ["O", 0.9278, 0.4844, 0.0791], ["O", 0.8851, 0.8812, 0.4612], ["O", 0.4745, 0.4797, 0.7811], ["O", 0.3812, 0.1716, 0.0011], ["O", 0.8885, 0.0358, 0.2467], ["Sc", 0.2449, 0.726, 0.5066], ["Sc", 0.7622, 0.311, 0.4862], ["Sc", 0.2963, 0.9004, 0.2452], ["Tm", 0.8293, 0.6413, 0.1374], ["O", 0.5709, 0.0706, 0.5383], ["Sc", 0.0877, 0.4539, 0.9813], ["Tm", 0.5672, 0.5815, 0.9444], ["O", 0.8734, 0.9225, 0.724], ["Sc", 0.7835, 0.7205, 0.4511], ["O", 0.9081, 0.7053, 0.8551], ["Sc", 0.4375, 0.3188, 0.9101], ["O", 0.7268, 0.7605, 0.2756], ["O", 0.0835, 0.0675, 0.9827], ["Sc", 0.0997, 0.6755, 0.2562], ["Tm", 0.4933, 0.0542, 0.7234], ["O", 0.6919, 0.7748, 0.0265], ["Sc", 0.295, 0.6447, 0.029], ["O", 0.4088, 0.7827, 0.3582], ["O", 0.9617, 0.4173, 0.8408], ["O", 0.6626, 0.5436, 0.1302], ["O", 0.4032, 0.9421, 0.0963], ["O", 0.8256, 0.1611, 0.5606], ["O", 0.1364, 0.6397, 0.6475], ["Tm", 0.1583, 0.274, 0.4658], ["O", 0.2064, 0.777, 0.1214], ["O", 0.2838, 0.3142, 0.814], ["O", 0.5678, 0.3366, 0.5241], ["Sc", 0.0142, 0.7715, 0.7158], ["Sc", 0.448, 0.196, 0.4382], ["Sc", 0.0707, 0.8876, 0.0451], ["O", 0.7845, 0.3996, 0.6464], ["Tm", 0.3005, 0.3881, 0.2147], ["O", 0.4115, 0.8598, 0.6157], ["O", 0.8509, 0.1906, 0.8363], ["Tm", 0.8175, 0.3283, 0.966]]}, "structure_after_r2scan": {"lattice_angstrom": [[10.677, 0.189, -0.26], [0.189, 11.136, -0.116], [-0.26, -0.116, 10.891]], "sites_fractional": [["O", 0.158, 0.8673, 0.6272], ["Sc", 0.0814, 0.1662, 0.1427], ["Sc", 0.7781, 0.9907, 0.5654], ["Sc", 0.579, 0.3895, 0.1782], ["O", 0.3814, 0.6018, 0.583], ["O", 0.123, 0.3988, 0.6193], ["O", 0.409, 0.7356, 0.8683], ["Sc", 0.0329, 0.5382, 0.517], ["Sc", 0.2241, 0.1652, 0.8954], ["Tm", 0.9321, 0.3919, 0.264], ["O", 0.6667, 0.6757, 0.7825], ["O", 0.4694, 0.701, 0.0905], ["Sc", 0.4638, 0.0944, 0.1464], ["Sc", 0.192, 0.0428, 0.6202], ["O", 0.6531, 0.2715, 0.0572], ["O", 0.1556, 0.8221, 0.3666], ["O", 0.1127, 0.853, 0.8645], ["O", 0.9492, 0.3674, 0.4602], ["Sc", 0.6134, 0.3688, 0.7156], ["O", 0.3276, 0.1487, 0.5633], ["Sc", 0.7636, 0.832, 0.8604], ["Sc", 0.7528, 0.1642, 0.1843], ["O", 0.6572, 0.8385, 0.5316], ["O", 0.1694, 0.5889, 0.4098], ["O", 0.6365, 0.0192, 0.1365], ["Tm", 0.2674, 0.4956, 0.7288], ["O", 0.2025, 0.5645, 0.8986], ["Tm", 0.5427, 0.7129, 0.6326], ["O", 0.9581, 0.7886, 0.1644], ["Sc", 0.4924, 0.9223, 0.4597], ["O", 0.5893, 0.9265, 0.8389], ["O", 0.186, 0.5363, 0.1463], ["Sc", 0.7866, 0.8996, 0.1523], ["O", 0.1738, 0.2916, 0.0505], ["O", 0.3088, 0.0206, 0.7899], ["O", 0.4365, 0.4508, 0.0435], ["O", 0.4534, 0.5015, 0.2857], ["Sc", 0.5117, 0.8532, 0.9934], ["O", 0.6136, 0.6076, 0.4691], ["O", 0.9269, 0.5894, 0.3201], ["O", 0.7402, 0.3157, 0.2961], ["Tm", 0.8334, 0.5574, 0.7644], ["Sc", 0.4625, 0.4828, 0.4651], ["O", 0.4663, 0.2534, 0.2468], ["Tm", 0.9586, 0.2852, 0.6907], ["O", 0.7031, 0.4563, 0.8732], ["Sc", 0.2771, 0.8457, 0.7854], ["O", 0.0895, 0.0907, 0.4684], ["O", 0.0847, 0.1345, 0.7397], ["Sc", 0.9516, 0.0456, 0.8473], ["O", 0.8944, 0.6463, 0.5942], ["O", 0.554, 0.2263, 0.7867], ["Tm", 0.5492, 0.6677, 0.2696], ["O", 0.8744, 0.9428, 0.9851], ["O", 0.1286, 0.9995, 0.2078], ["O", 0.3301, 0.35, 0.4236], ["O", 0.9082, 0.2376, 0.1272], ["O", 0.4089, 0.036, 0.3293], ["O", 0.1174, 0.2991, 0.2802], ["Sc", 0.0178, 0.9611, 0.3614], ["O", 0.931, 0.4773, 0.0794], ["O", 0.8916, 0.8792, 0.4676], ["O", 0.4722, 0.4699, 0.7857], ["O", 0.3931, 0.1659, 0.9903], ["O", 0.8664, 0.031, 0.2572], ["Sc", 0.2439, 0.7299, 0.513], ["Sc", 0.7636, 0.3098, 0.4842], ["Sc", 0.2922, 0.8952, 0.244], ["Tm", 0.8288, 0.639, 0.1356], ["O", 0.5794, 0.0687, 0.5405], ["Sc", 0.0976, 0.4497, 0.9831], ["Tm", 0.5639, 0.585, 0.9379], ["O", 0.8637, 0.9252, 0.7238], ["Sc", 0.7903, 0.7263, 0.4482], ["O", 0.9133, 0.7099, 0.8501], ["Sc", 0.446, 0.3158, 0.9145], ["O", 0.7246, 0.7635, 0.2722], ["O", 0.089, 0.0703, 0.9824], ["Sc", 0.1009, 0.6753, 0.2572], ["Tm", 0.4919, 0.0576, 0.7249], ["O", 0.6969, 0.7692, 0.0215], ["Sc", 0.2987, 0.6369, 0.0394], ["O", 0.412, 0.7868, 0.3575], ["O", 0.968, 0.4154, 0.8431], ["O", 0.6646, 0.5402, 0.1405], ["O", 0.3839, 0.9404, 0.0913], ["O", 0.8307, 0.1625, 0.5598], ["O", 0.1402, 0.6451, 0.6478], ["Tm", 0.1598, 0.2718, 0.4715], ["O", 0.2029, 0.7708, 0.1244], ["O", 0.2757, 0.3207, 0.8269], ["O", 0.57, 0.3355, 0.5235], ["Sc", 0.0092, 0.776, 0.7104], ["Sc", 0.4525, 0.1971, 0.4405], ["Sc", 0.0652, 0.8882, 0.0447], ["O", 0.7862, 0.4006, 0.6459], ["Tm", 0.2937, 0.3827, 0.2203], ["O", 0.4067, 0.8665, 0.61], ["O", 0.8574, 0.1961, 0.8333], ["Tm", 0.8233, 0.3314, 0.9659]]}, "run_times": ["r²SCAN and HSE06 on the channel's crystal in our DFT code (8 atoms): 8 s on 16 vCPUs (Intel Xeon).", "melt and quench of the insulator on the channel with PET-MAD, 10 runs (280 atoms): 1,234 to 3,355 s each on 16 vCPUs (AMD EPYC).", "r²SCAN relaxation of the stack in our DFT code, 10 runs (376 atoms): 330 to 681 s each on 16 vCPUs (Intel Xeon).", "melt, quench and vibrations of the glass with PET-MAD, on its energy's gradient, 6 runs (100 atoms): 2,823 to 3,240 s each on 4 vCPUs (AMD EPYC).", "r²SCAN relaxation of the glass in our DFT code, 6 runs (100 atoms): 106 to 301 s each on 16 vCPUs (AMD EPYC, Intel Xeon).", "levels of the glass in our DFT code, once with HSE06 and twice with dielectric-dependent PBE0, 6 runs (100 atoms): 223 to 428 s each on 16 vCPUs (AMD EPYC, Intel Xeon)."]}